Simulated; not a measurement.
{"formula": "CaBi2MnO6", "space_group": "R3", "property": "surface energy and band edges", "of": {"face": "(1 0 -1 4)", "terminations": ["half a plane of O, with O at 0.27 Å, O at 0.53 Å and O at 0.72 Å beneath it as cut", "half a plane of O, with 2 O at 0.97 Å beneath it as cut"]}, "method": {"name": "r²SCAN+U (U = 1.7 eV on Mn) on a slab", "program": "dft"}, "notes": ["The cut leaves half of one plane on each side, and a face that ends in a whole plane can have very different values.", "The cut breaks 8.6 Bi–O (2.30 to 2.52 Å), 5.4 Ca–O (2.21 to 2.36 Å) and 3.2 Mn–O (1.91 Å) bonds per nm², for the two new faces together.", "The slab's two sides differ, so its energy and stress are their means, and any pair of numbers is in the order of the terminations.", "With a U, the d or f electrons at a face may have several states, and no other was sought.", "The slab is bare and stoichiometric. A learned potential (PET-OMat) chose its cut.", "The values leave out spin–orbit coupling.", "The remaining notes are on the crystal's structure and ground state.", "In our tests on oxides, the gap in r²SCAN with a U missed measured ones by 0.5 eV on average, and was about as often too wide as too narrow.", "With spin–orbit coupling a gap in r²SCAN+U is usually too narrow, so it needn't be nearer the real one than the gap without.", "r²SCAN+U can choose the wrong magnetic order, or give one to a crystal that really has none."], "caution": "Some of these results are doubtful; see the notes after them.", "values": {"mean_surface_energy_J_per_m2": null, "ionisation_energy_eV": null, "electron_affinity_eV": null}, "structure": {"cell": {"a": 5.716, "c": 14.227}, "sites": [["Ca", "3a", 0, 0, 0], ["Bi", "3a", 0, 0, 0.2208], ["Bi", "3a", 0, 0, 0.7238], ["Mn", "3a", 0, 0, 0.5131], ["O", "9b", 0.0482, 0.77, 0.5992], ["O", "9b", 0.0914, 0.3421, 0.1113]], "relaxed_in": "r²SCAN+U (U = 1.7 eV on Mn)", "starting_structure": "a calculated one from the Alexandria database", "slab": {"atoms": 120, "thickness_A": 17.3, "surface_cell": {"a": 8.13, "b": 11.43, "gamma": 90.0}}}, "ground_state": {"method": "r²SCAN+U", "program": "dft", "energy_above_hull_meV_per_atom": 68, "magnetic_order": "antiferromagnetic"}, "notes_on_the_results": {"notes": ["As cut, the slab has an electric field inside, from a polar cut or from charge that passes between its sides, and it wasn't relaxed. Another termination of this face needn't have one. Such a field tilts a slab's levels, and makes its energy depend on its thickness. So its figures are unreliable, and none is given as a value."], "on_the_method": {"known_error": "None applies, since it gives no value."}}, "run_times": {"this_property": ["The learned potential PET-OMat, first guess at the structure, which DFT may not use (20 atoms): 10 s on 4 vCPUs (Intel Xeon).", "The learned potential PET-OMat, screening and relaxations of candidate slabs, 9 runs: from 8 s (at most 96 atoms) to 12 min (at most 200 atoms, 8 faces) on 16 vCPUs, summing to 28 min.", "r²SCAN+U single point, 33 runs (spin-polarised): from 9 s (20 atoms, 40 k-points) to 16 min (120 atoms, 35 k-points, cell with vacuum) on 16 vCPUs, summing to 2.0 h.", "r²SCAN+U single point, 6 runs (spin-polarised, cell with vacuum): from 16 min (320 atoms, 4 k-points) to 45 min (320 atoms, 15 k-points) on 32 vCPUs (Intel Xeon), summing to 2.8 h.", "r²SCAN+U relaxation in a fixed cell, 4 runs (spin-polarised, cell with vacuum): from 2.2 min (60 atoms, 4 k-points, 7 steps) to 10 min (160 atoms, 6 k-points, 10 steps) on 16 vCPUs (AMD EPYC), summing to 18 min.", "r²SCAN+U relaxation in a fixed cell (160 atoms, 16 k-points, spin-polarised, cell with vacuum, 6 steps): 27 min on 32 vCPUs (Intel Xeon).", "r²SCAN+U single point with band energies (160 atoms, 30 k-points, bands at 14 k-points, spin-polarised, cell with vacuum): 51 min on 32 vCPUs (Intel Xeon).", "r²SCAN+U single point with band energies (20 atoms, 24 k-points, bands at 1 k-point, spin-polarised): 32 s on 4 vCPUs (Intel Xeon).", "r²SCAN+U single point with band energies (100 atoms, 12 k-points, bands at 17 k-points, spin-polarised, cell with vacuum): 5.9 min on 16 vCPUs (AMD EPYC).", "HSE06 single point with band energies (20 atoms, 24 k-points, bands at 2 k-points, spin-polarised): 82 s on 16 vCPUs (AMD EPYC).", "HSE06 single point (100 atoms, 4 k-points, spin-polarised, cell with vacuum): 20 min on 16 vCPUs (Intel Xeon).", "Together these used 182 vCPU-hours.", "These runs were for 10 cuts of its faces together."]}}